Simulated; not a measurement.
{"formula": "CuNiCoF6", "space_group": "C2/c", "property": "relaxed structure and formation energy", "method": {"name": "r²SCAN+U (U = 2.4 eV on Ni and 2.3 eV on Co)", "program": "dft", "known_error": "On oxides and halides with a U in our tests, it missed measured formation enthalpies by 0.03 eV per atom and volumes by 1% on average. Its competing phases and elements may have used one too. Put on one zero, their energies agreed within 0.13 meV per atom in nine of ten, but about one magnetic run in fifty ended in another state."}, "notes": ["A learned potential took the relaxation's first steps, and DFT finished it. No distortion of lower symmetry was looked for, except any that an order of spins or orbitals brings, so the crystal may be unstable against one.", "The hull is built from a list of measured and predicted phases of these elements, in the same method. Most of those were relaxed by a learned potential and then loosely by DFT, which in a few left the potential's cell as it was.", "The energies of the metals with a U, and of O₂, F₂ and Cl₂, each have a shift that is fitted to measured formation enthalpies.", "In our tests on fluorides of Cr and Co, the method favoured the metal's higher valence by about 0.2 eV per metal atom, which bears on the energy above the hull.", "A label such as F1 counts that element's sites, in the structure's order.", "The formation energy is relative to fcc Cu, Ni's fitted energy, Co's fitted energy and F₂'s fitted energy.", "Our list of phases has no other structure of this formula, so none was compared.", "r²SCAN+U can choose the wrong magnetic order, or give one to a crystal that really has none."], "caution": "Some of these results are doubtful; see the notes after them.", "values": {"formation_energy_eV_per_atom": -2.125, "energy_above_hull_meV_per_atom": 48, "band_gap_eV": 0.99, "gap_is_direct": false, "least_direct_gap_eV": 1.05, "density_g_per_cm3": 4.85, "volume_Å3_per_atom": 11.23, "magnetic_order": "ferrimagnetic", "kind_of_order_is_decided_in_this_method": false, "net_moment_μB_per_formula_unit": 4.0, "dimensions_of_bonding": 3, "is_polar": false, "nearest_neighbours_Å": {"Cu–F": 1.95, "Co–F": 1.97, "Ni–F": 1.97}, "neighbours": {"Cu": "6 F (2 at 1.95, 2 at 1.96 and 2 at 2.25 Å) [CuF₆ octahedron, uneven bonds, angles 86 to 94°]", "Ni": "6 F (2 at 1.97, 2 at 2.01 and 2 at 2.04 Å) [NiF₆ octahedron, angles 85 to 95°]", "Co": "6 F (2 at 1.97 and 4 at 2.08 Å) [CoF₆ octahedron, angles 83 to 97°]", "F1": "1 Cu at 1.95 Å, 1 Ni at 2.04 Å and 1 Co at 2.08 Å", "F2": "1 Co at 1.97 Å, 1 Ni at 1.97 Å (Co–F–Ni 97°) and 1 Cu at 2.25 Å", "F3": "1 Cu at 1.96 Å, 1 Ni at 2.01 Å and 1 Co at 2.08 Å"}, "shortest_distances_of_other_pairs_Å": {"Ni–Co": 2.95, "Cu–Ni": 3.59, "Cu–Co": 3.65}, "lowest_mixture_of_other_formulas": [{"formula": "CoF2", "space_group": "P4_2/mnm", "share_of_atoms": 0.333, "formation_energy_eV_per_atom": -2.363, "structure_is_from": "the Materials Project"}, {"formula": "CuF2", "space_group": "P2_1/c", "share_of_atoms": 0.333, "formation_energy_eV_per_atom": -1.847, "structure_is_from": "the Materials Project"}, {"formula": "NiF2", "space_group": "P4_2/mnm", "share_of_atoms": 0.333, "formation_energy_eV_per_atom": -2.309, "structure_is_from": "the Materials Project"}], "energy_above_that_mixture_meV_per_atom": 48}, "structure": {"cell": {"a": 5.045, "b": 9.047, "c": 8.859, "beta": 91.56}, "sites": [["Cu", "4a", 0, 0, 0], ["Ni", "4e", 0, 0.3472, 0.25], ["Co", "4e", 0, 0.6791, 0.25], ["F", "8f", 0.1678, 0.1489, 0.8754], ["F", "8f", 0.1734, 0.1866, 0.3664], ["F", "8f", 0.1772, 0.4923, 0.8718]], "relaxed_in": "r²SCAN+U (U = 2.4 eV on Ni and 2.3 eV on Co)", "before_relaxation": {"source": "a calculated one from the Alexandria database", "space_group": "P-31c", "cell": {"a": 5.185, "c": 8.917}, "sites": [["Cu", "2b", 0, 0, 0], ["Ni", "2c", "1/3", "2/3", 0.25], ["Co", "2d", "2/3", "1/3", 0.25], ["F", "12i", 0.0018, 0.338, 0.1285]]}}, "notes_on_the_results": {"notes": ["The crystal's relaxation began in space group P-31c with 18 atoms in the primitive cell, and didn't keep that symmetry.", "Through its 6 F, Cu shares corners with 6 Ni and 6 Co. Through its 6 F, Ni shares edges with 3 Co, and corners with 6 Cu. Through its 6 F, Co shares edges with 3 Ni, and corners with 6 Cu.", "The magnetic order is undecided, since the states that were compared may fill their orbitals differently.", "Occupations of the d shells' natural orbitals, out of 1 for each spin, with U = 2.3 eV on Co and 2.4 eV on Ni: Ni, majority 1.00 × 4, 0.99 and minority 1.00 × 3, 0.11, 0.10; Co, majority 1.00 × 3, 0.99 × 2 and minority 1.00 × 2, 0.10, 0.08, 0.03.", "The electrons with a U may settle in several states, and this is the lowest that a search found in this cell.", "The band gap is indirect, from Γ to a point near k = (0.43, 0.02, 0.26). Both edges of the gap belong to the majority spin. The least direct gap within one spin lies at a point near k = (0.33, 0, 0.4). Here k is in the reciprocal axes of the conventional cell.", "The crystal has moments on Cu, which has no U, and in our tests on such compounds the gap in r²SCAN+U was typically a third of HSE06's."]}, "run_times": {"relaxation_and_ground_state": ["The learned potential PET-OMat, first guess at the structure, which DFT may not use (18 atoms): 8 s on 4 vCPUs (Intel Xeon).", "r²SCAN+U single point, 10 runs: from 12 s (18 atoms, 48 k-points, spin-polarised) to 55 s (36 atoms, 16 k-points, spin-polarised, light settings) on 4 vCPUs (AMD EPYC), summing to 4.9 min.", "r²SCAN+U single point, 74 runs (spin-polarised): from 9 s (18 atoms, 196 k-points, light settings) to 93 s (36 atoms, 96 k-points, light settings) on 16 vCPUs, summing to 39 min.", "r²SCAN+U search for the lowest filling of the orbitals, 3 runs (spin-polarised, light settings): from 93 s (36 atoms, 12 k-points) to 6.3 min (18 atoms, 18 k-points) on 4 vCPUs (AMD EPYC), summing to 13 min.", "r²SCAN+U relaxation, 9 runs (spin-polarised): from 16 s (18 atoms, 108 k-points, 2 steps) to 2.1 min (36 atoms, 90 k-points, 6 steps) on 16 vCPUs (AMD EPYC), summing to 8.8 min.", "r²SCAN+U single point, 6 runs (18 atoms, 196 k-points, spin-polarised, light settings): 22 to 58 s each on 16 vCPUs, summing to 3.4 min.", "r²SCAN+U single point with band energies, 2 runs (18 atoms, 180 k-points, spin-polarised): 29 s (bands at 38 k-points) and 39 s (bands at 189 k-points) on 16 vCPUs (AMD EPYC).", "Together these used 15 vCPU-hours."]}}